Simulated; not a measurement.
{"formula": "AcZnTaO5", "space_group": "C2/c", "property": "relaxed structure and formation energy", "method": {"name": "r²SCAN", "program": "dft", "known_error": "On oxides and halides in our tests, it missed measured formation enthalpies by 0.07 eV per atom and volumes by 1% on average."}, "notes": ["A learned potential took the relaxation's first steps, and DFT finished it. No distortion of lower symmetry was looked for, except any that an order of spins or orbitals brings, so the crystal may be unstable against one.", "The values with spin–orbit coupling rest on a further run, with no atom moved. All the others leave it out.", "The hull is built from a list of measured and predicted phases of these elements, in the same method. Most of those were relaxed by a learned potential and then loosely by DFT, which in a few left the potential's cell as it was.", "In our tests the cohesive energies of 22 transition metals missed by 0.4 eV per atom on average, and a compound carries its elements' errors in proportion.", "A label such as O1 counts that element's sites, in the structure's order.", "The formation energy is relative to hcp Zn, fcc Ac, bcc Ta and O₂ molecules.", "Our list of phases has no other structure of this formula, so none was compared.", "Actinium has no stable isotope, so this crystal is radioactive.", "In a wide-gap oxide of Ti, V, Nb, Ta, Mo or W, the gap in r²SCAN is typically 0 to 15% below the measured edge of absorption, by our tests."], "values": {"formation_energy_eV_per_atom": -3.025, "energy_above_hull_meV_per_atom": 33, "cohesive_energy_eV_per_atom": 6.42, "band_gap_eV": 4.01, "gap_is_direct": true, "least_direct_gap_eV": 4.01, "density_g_per_cm3": 8.19, "volume_Å3_per_atom": 14.02, "magnetic_order": "none", "formation_energy_with_spin_orbit_eV_per_atom": -3.021, "band_gap_with_spin_orbit_eV": 3.92, "least_direct_gap_with_spin_orbit_eV": 3.92, "dimensions_of_bonding": 3, "is_polar": false, "nearest_neighbours_Å": {"Zn–O": 1.94, "Ta–O": 1.96, "Ac–O": 2.56}, "neighbours": {"Zn": "4 O (2 at 1.94 and 2 at 1.96 Å) [ZnO₄ tetrahedron, angles 101 to 119°]", "Ac": "9 O (7 at 2.56 to 2.72 and 2 at 3.33 Å) and 1 Zn at 3.32 Å [2 more O at 3.87 Å]", "Ta": "6 O (2 at 1.96, 2 at 1.99 and 2 at 2.00 Å) [TaO₆ octahedron, angles 85 to 95°]", "O1": "2 Ta at 1.96 Å (144° apart) and 1 Ac at 2.57 Å", "O2": "1 Zn at 1.94 Å, 1 Ta at 2.00 Å (Zn–O–Ta 127°) and 2 Ac at 2.57 and 2.72 Å", "O3": "1 Zn at 1.96 Å, 1 Ta at 1.99 Å (Zn–O–Ta 137°) and 2 Ac at 2.56 and 3.33 Å"}, "shortest_distances_of_other_pairs_Å": {"Zn–Ta": 3.53, "Ac–Ta": 3.59, "Ta–Ta": 3.74}, "lowest_mixture_of_other_formulas": [{"formula": "AcTaO4", "space_group": "Cmc2_1", "share_of_atoms": 0.75, "formation_energy_eV_per_atom": -3.532, "structure_is_by_analogy": true}, {"formula": "ZnO", "space_group": "P6_3mc", "share_of_atoms": 0.25, "formation_energy_eV_per_atom": -1.636, "structure_is_from": "the Materials Project"}], "energy_above_that_mixture_meV_per_atom": 33}, "structure": {"cell": {"a": 6.77, "b": 9.482, "c": 7.482, "beta": 110.89}, "sites": [["Zn", "4e", 0, 0.3154, 0.25], ["Ac", "4e", 0, 0.6653, 0.25], ["Ta", "4a", 0, 0, 0], ["O", "4e", 0, 0.9366, 0.25], ["O", "8f", 0.0977, 0.1954, 0.0891], ["O", "8f", 0.1977, 0.4468, 0.4272]], "relaxed_in": "r²SCAN", "before_relaxation": {"source": "a calculated one from the Alexandria database", "space_group": "C2/c", "cell": {"a": 6.918, "b": 9.552, "c": 7.604, "beta": 112.32}, "sites": [["Zn", "4e", 0, 0.3145, 0.25], ["Ac", "4e", 0, 0.6681, 0.25], ["Ta", "4a", 0, 0, 0], ["O", "4e", 0, 0.939, 0.25], ["O", "8f", 0.0962, 0.1976, 0.0866], ["O", "8f", 0.1991, 0.4505, 0.4206]]}}, "notes_on_the_results": {"notes": ["Through its 4 O, Zn shares edges with 3 Ac, and corners with 2 Ac and 4 Ta. Through its 9 O, Ac shares edges with 3 Zn, 4 Ac and 4 Ta, and corners with 2 Zn and 2 Ta. Through its 6 O, Ta shares edges with 4 Ac, and corners with 4 Zn, 2 Ac and 2 Ta (Ta–O–Ta 144°).", "No moments survive from a start with parallel spins.", "The band gap is direct, at Γ."]}, "run_times": {"relaxation_and_ground_state": ["The learned potential PET-MAD, first guess at the structure, which DFT may not use (16 atoms): 12 s on 4 vCPUs (Intel Xeon).", "r²SCAN single point, 2 runs (16 atoms): 19 s (30 k-points) and 53 s (45 k-points, spin-polarised) on 4 vCPUs (Intel Xeon).", "r²SCAN single point (16 atoms, 180 k-points): 5 s on 16 vCPUs (AMD EPYC).", "r²SCAN relaxation (16 atoms, 45 k-points, 7 steps): 15 s on 16 vCPUs (AMD EPYC).", "r²SCAN single point with band energies (16 atoms, 45 k-points, bands at 108 k-points): 13 s on 16 vCPUs (Intel Xeon).", "r²SCAN single point with band energies (16 atoms, 45 k-points, bands at 5 k-points): 24 s on 4 vCPUs (Intel Xeon).", "r²SCAN+SOC single point with band energies (16 atoms, 30 k-points, bands at 11 k-points): 67 s on 16 vCPUs (Intel Xeon).", "Together these used 34 vCPU-minutes."]}}